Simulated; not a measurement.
{"material": "amorphous Ge₄₃Se₅₇", "family": "selector and phase-change alloys", "design": {"base": "Ge", "second": "Se", "second_percent": 57, "third": null, "third_percent": 0, "fourth": null, "fourth_percent": 0}, "nominal_atomic_percent": {"Ge": 43.0, "Se": 57.0}, "method": "A learned potential (a NEP) cooled 6 melts of about 100 atoms (starting temperature 1200 K) at 0.7 K/ps, under 0.3 GPa, and another, PET-MAD, annealed them. r²SCAN+rVV10 then relaxed each glass's atoms and volume at 0 K. The melts were cooled under a load, which was chosen to bring six trial glasses near their measured densities. So fast a quench leaves more disorder than a real glass has, and the composition may really crystallise or unmix. VASP then calculated the cells in r²SCAN+rVV10 at one k-point, without spin. A learned potential proposes how the ions follow a strain or a field, and directions in which it slides are pinned. That can leave one cell's modulus a fifth too high. The moduli are Voigt's averages, an upper bound. Neighbours are counted within 0.4 Å of the sum of their covalent radii but not across four-membered rings, and their means are over the atoms. The mean bond length averages each kind of bond's median. The formation energy is from the elements' crystals and molecules, with no correction. The electrons' responses are plain r²SCAN's. The spectrum is of independent electrons on a finer mesh, with the empty bands raised by HSE06's shift. Tauc's line is fitted where α is 100,000 to 400,000 per cm. The index is at 1550 nm, from that spectrum alone. The index leaves out the defects' absorption, below the Tauc gap or under 0.25 eV in r²SCAN. A nearly gapless cell's index can be a fifth from the others'.", "check_against_measurements": {"summary": "Against measurements on chalcogenide films and glasses, this method's mean error, and its root-mean-square error in a change, were: density 3% low and 4% (32 cases, and 1 with no value); Young's modulus 14% low and 20% (32 cases); index 7% high and 11% (18 cases); dielectric constant κ 4% high and 24% (8 cases, and 2 with no value); Tauc gap 22% low and 29% (27 cases). Over amorphous materials of all sorts, they were 1% high and 2% for 50 bond lengths, and 1% high and 13% for 53 coordination numbers. Between like materials the Tauc gap did no better than predicting no change. There were too few cases to judge dielectric constant κ. No formation energy or thermal conductivity was compared.", "properties": {"density": {"bar": "met", "least_change_taken_as_resolved": "10%"}, "Young's modulus": {"bar": "missed, with an error in a change of 20%, against a bar of 13% and 44% for predicting no change", "least_change_taken_as_resolved": "22%"}, "refractive index": {"bar": "missed, with an error in a change of 11%, against a bar of 3.5% and 22% for predicting no change", "least_change_taken_as_resolved": "13%"}, "mean bond length": {"bar": "missed, with an error in a change of 2.7% among films, against a bar of 2% and 22% for predicting no change", "least_change_taken_as_resolved": "4%"}, "mean coordination number": {"bar": "missed, with an error in a change of 13% (15% among films), against a bar of 10% and 69% for predicting no change", "least_change_taken_as_resolved": "17%"}}, "failed": {"Tauc gap, between like materials": "an error in a change of 29%, against a bar of 9% and 24% for predicting no change"}}, "remarks": ["Tauc's line is fitted to the cells' mean r²SCAN spectrum of independent electrons, raised by that much, where α is 100,000 to 400,000 cm⁻¹."], "density_g_per_cm3": {"mean": 4.59, "standard_error": 0.029, "cells": 6}, "youngs_modulus_gpa": {"mean": 24.679, "standard_error": 1.043, "cells": 6}, "refractive_index": {"mean": 3.022, "standard_error": 0.036, "cells": 4}, "static_dielectric_constant": {"mean": 16.135, "standard_error": 1.168, "cells": 4}, "tauc_gap_ev": {"mean": 1.198, "standard_error": 0.065, "cells": 4}, "mean_coordination": {"mean": 2.837, "standard_error": 0.012, "cells": 6}, "mean_bond_length_angstrom": {"mean": 2.448, "standard_error": 0.007, "cells": 6}, "formation_energy_ev_per_atom": {"mean": -0.162, "standard_error": 0.002, "cells": 6}, "neighbours": {"Ge": {"Ge": {"number": 0.426, "median_distance_angstrom": 2.543}, "Se": {"number": 3.085, "median_distance_angstrom": 2.442}}, "Se": {"Ge": {"number": 2.327, "median_distance_angstrom": 2.442}}}, "spectrum": {"note": "Near and below the gap it includes the defect states that so fast a quench leaves.", "photon_energy_ev": [0.2, 0.7, 1.2, 1.7, 2.2, 2.7, 3.2, 3.7, 4.2], "epsilon_2": [0.0, 0.0, 0.35, 1.85, 4.254, 6.335, 7.741, 8.882, 10.212]}, "notes_on_the_results": {"remarks": ["HSE06's highest filled and lowest empty levels at Γ, which may be a defect's, lie 1.56, 1.06, 1.17, 1.38 eV apart in the cells. It puts the six levels on each side of the gap 0.44 eV further apart, on average, than r²SCAN does.", "The cells' own indices are 2.969, 3.126, 3.013, 2.980, and those cells' mean density is 4.592 g/cm³."]}, "run_times": ["melt and quench on a learned NEP in LAMMPS, and an anneal on PET-MAD-S 1.6, 6 runs (100 atoms): 814 to 898 s each on 4 vCPUs (Intel Xeon).", "r²SCAN+rVV10 relaxation in VASP, 6 runs (100 atoms): 328 to 1,260 s each on 16 vCPUs (AMD EPYC, Intel Xeon).", "r²SCAN response to a field in VASP, 4 runs (100 atoms): 1,115 to 2,307 s each on 16 vCPUs (AMD EPYC, Intel Xeon).", "r²SCAN+rVV10 force constants in VASP, 4 runs (100 atoms): 398 to 4,824 s each on 16 vCPUs (AMD EPYC, Intel Xeon).", "r²SCAN+rVV10 elastic constants in VASP, 6 runs (100 atoms): 654 to 1,059 s each on 16 vCPUs (AMD EPYC, Intel Xeon).", "HSE06 levels in VASP, 4 runs (100 atoms): 117 to 226 s each on 16 vCPUs (AMD EPYC, Intel Xeon).", "r²SCAN optical spectrum in VASP, 4 runs (100 atoms): 336 to 565 s each on 16 vCPUs (AMD EPYC, Intel Xeon)."]}